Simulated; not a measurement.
{"formula": "Ca4Pd3Ag2", "space_group": "C2/m", "property": "plasma frequency and Fermi velocity", "method": {"name": "r²SCAN", "program": "The DFT code and BoltzTraP2 26.3.1", "known_error": "In our tests on 28 metals, its plasma frequencies missed the measured ones by 13% in the median and were mostly too high, most of all in the magnets Fe and FeSn, at 1.7 and 2.6 times the measured."}, "notes": ["BoltzTraP2 interpolated the bands from 2101 irreducible k-points. The sums over the Fermi surface are at 300 K, without spin–orbit coupling. The plasma frequency is Drude's, unscreened. All electrons are taken to have one mean free path λ, which isn't calculated. Correlations that make electrons heavier are left out."], "structure": {"cell": {"a": 10.159, "b": 4.756, "c": 8.63, "beta": 99.61}, "sites": [["Ca", "4i", 0.0782, 0, 0.3413], ["Ca", "4i", 0.3579, 0, 0.0995], ["Pd", "2a", 0, 0, 0], ["Pd", "4i", 0.3695, 0, 0.4391], ["Ag", "4i", 0.2369, 0, 0.7092]], "relaxed_in": "r²SCAN", "starting_structure": "a calculated one from the Alexandria database"}, "values": {"plasma_frequency_eV": 4.08, "rms_fermi_velocity_1e5_m_per_s": 6.1, "resistivity_times_mean_free_path_1e-16_ohm_m2": 19.6, "lowest_plasma_frequency_eV": 3.72, "highest_plasma_frequency_eV": 4.42, "resistivity_times_mean_free_path_along_best_axis_1e-16_ohm_m2": 17.3, "resistivity_times_mean_free_path_along_worst_axis_1e-16_ohm_m2": 22.0}, "ground_state": {"method": "r²SCAN", "program": "dft", "energy_above_hull_meV_per_atom": 89, "magnetic_order": "none"}, "notes_on_the_results": {"notes": ["The plasma frequency is 4.42 eV along b, 4.07 at 7° from [10−1] and 3.72 at 16° from [101], with a root mean square of 4.08. On their own k-mesh, these sums have 0.39 states per eV and atom at the Fermi level.", "The resistivity times λ is 17.3 × 10⁻¹⁶ Ω m² along b, 19.9 at 8° from a and 22.0 at 8° from the normal to the ab plane, with a harmonic mean of 19.6."]}, "run_times": {"this_property": ["r²SCAN single point with band energies, 8 runs (9 atoms, 240 k-points): from 8 s (bands at 113 k-points) to 27 s (bands at 320 k-points) on 16 vCPUs (AMD EPYC), summing to 2.6 min.", "BoltzTraP2, band interpolation and Boltzmann transport, 4 runs (9 atoms, 5 bands): from 5 s (113 irreducible k-points) to 20 s (2,101 irreducible k-points) on 4 vCPUs (AMD EPYC), summing to 38 s.", "Together these used 44 vCPU-minutes."]}}